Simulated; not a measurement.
{"formula": "Cs2Pd(N3)4", "space_group": "P2_1/c", "property": "point defect", "of": {"defect": "C on N's site", "site": ["N", "4e", 0.2935, 0.6348, 0.3887]}, "method": {"name": "HSE06 supercell at one k-point, with the atoms held where r²SCAN left them after a search in PBEsol, and corrected for its size", "program": "VASP 6.6.1, with our DFT code for the band gap and the permittivities, and pydefect 0.10.1 for the correction"}, "notes": ["The remaining notes are on the crystal's structure and ground state.", "r²SCAN makes azides too stable beside N₂. So an azide can seem stable though the real one would release energy by giving off N₂.", "The gap in r²SCAN is typically 20 to 30% too narrow, by our tests."], "caution": "Some of these results are doubtful; see the notes after them.", "values": {"stable_charges": null, "transition_levels": null}, "structure": {"cell": {"a": 7.158, "b": 7.331, "c": 11, "beta": 104.83}, "sites": [["Cs", "4e", 0.2901, 0.161, 0.3184], ["Pd", "2a", 0, 0, 0], ["N", "4e", 0.1336, 0.5731, 0.3649], ["N", "4e", 0.1585, 0.6794, 0.6265], ["N", "4e", 0.1928, 0.6685, 0.0993], ["N", "4e", 0.2343, 0.5198, 0.0825], ["N", "4e", 0.2935, 0.6348, 0.3887], ["N", "4e", 0.4471, 0.6945, 0.4025]], "relaxed_in": "r²SCAN", "starting_structure": "a calculated one from the Open Quantum Materials Database"}, "ground_state": {"method": "r²SCAN", "program": "our DFT code", "energy_above_hull_meV_per_atom": 285, "magnetic_order": "none"}, "notes_on_the_results": {"notes": ["Charges from +1 to −1 were calculated, in a supercell of 60 atoms whose images lie 10.2 Å apart. There, at one mean-value k-point, away from Γ, VASP relaxed eleven defect structures with PBEsol, and then, with r²SCAN, the best at each charge that the defect held. A relaxation stops, often at its first step in the second functional, once it is predicted to gain under 4 meV more in the first or 8 meV in the second, and that gain is counted. One that runs out of steps may have up to 50 meV left. The size correction (after Kumagai and Oba) uses a static permittivity of 4.9 to 9.6 by axis. Of three sites it is on the one that is lowest at a charge of −1, by 1.85 and 2.09 eV in PBEsol. Its other charges were started only there, and on another site its levels may differ. Of the six sites that N has, only three were calculated.", "VASP then ran HSE06 on three of the defect's structures and on the perfect cell, with the atoms held. Those are the states that were stable in r²SCAN or might become so, and the hybrid hasn't tested any other charge. The valence-band top is the perfect cell's highest level, moved by r²SCAN's step from its k-point to the true top, and the gap of 3.0 eV is HSE06's by our DFT code.", "Its levels in HSE06 aren't settled, since not every run finished soundly.", "Counting from the valence-band top, the study from r²SCAN's energies, in the same gap, has (+1/0) at 0.17 eV; (0/−1) at 1.70 eV. Not all of that study's levels are settled.", "These further numbers aren't settled. By HSE06's own states, at 0 and −1, (0/−1) lies 1.32 eV below the conduction-band bottom."], "on_the_method": {"known_error": "Only two deep acceptors' levels were checked, which were 0.06 and 0.13 eV deeper than measured."}}, "run_times": {"this_property": ["Our DFT code, r²SCAN single point (30 atoms, 24 k-points): 10 s on 4 vCPUs (AMD EPYC).", "Our DFT code, HSE06 single point with band energies (30 atoms, 24 k-points, bands at 2 k-points): 3.3 min on 32 vCPUs (Intel Xeon).", "Our DFT code, r²SCAN single point with band energies (30 atoms, 36 k-points, bands at 4 k-points): 7 s on 16 vCPUs (Intel Xeon).", "Our DFT code, r²SCAN DFPT Γ-point phonons, permittivity and Born charges with their ground state (30 atoms, 24 k-points, further k-points of its own for the field's response): 2.8 min on 16 vCPUs (Intel Xeon).", "pydefect, finite-size charge corrections, 26 runs: 2 to 4 s each on 4 vCPUs, summing to 68 s.", "Its runs, timed or not, include those on the perfect crystal, and the semilocal search for the defect's structures."]}}